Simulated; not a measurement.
{"formula": "LiPrSn2", "space_group": "Cmcm", "property": "optical response and colour of a metal", "method": {"name": "r²SCAN", "program": "our DFT code", "known_error": "In our tests on 21 metals, its reflectance near 633 nm missed the measured one by 4 percentage points in the median, but by 19 to 28 in copper, TiN and AuAl₂, and in an earlier test by 38 in VN."}, "notes": ["The spectrum is that of independent particles, without local fields or spin–orbit coupling. The free electrons' damping isn't calculated, but taken as 0.1 eV. The transitions between bands are smeared by 0.1 eV, and their lifetimes, which would smooth peaks and dips, are left out.", "A reflectance is a flat surface's at normal incidence, and the colour is that of its mirror reflection in daylight. They and ε are means over polarisations. The film is free-standing and has that mean ε, and the sunlight is AM1.5G. The sphere is far smaller than the wavelength, and a value for a range is a mean over photon energy. The dip is the lowest clear local minimum from 390 to 750 nm, and its place is only rough.", "The 4f electrons of Pr are held in the core, so every transition from or to them is missing.", "The lowest plasmon is taken as the first energy at which ε₁ rises through zero with an ε₂ under 2, or under 5 if that zero is sharp. The strongest peak of energy loss can lie far higher. Over 8 eV ε₁ often grazes zero, so the plasmon can be many eV wide, and another zero could have counted. Its energy hasn't been tested against measurement.", "The remaining notes are on the crystal's structure and ground state.", "A real form can lie above another if it is made at high pressure or temperature. DFT can also misrank two forms, as r²SCAN puts rutile above anatase, and hcp Co above bcc.", "Pr is calculated as trivalent, with its 4f electrons held in the core, so their moment and levels are left out. Its PAW file is pslibrary's, regenerated with an added f projector that was set by agreement with VASP.", "The ground state's values with spin–orbit coupling are our DFT code's without it, plus the changes that VASP finds in r²SCAN, since our DFT code can't add it with our PAW files that hold 4f electrons in the core."], "caution": "The crystal's structure or ground state is in some doubt; see the notes after the results.", "structure": {"cell": {"a": 4.542, "b": 19.247, "c": 4.502}, "sites": [["Li", "4c", 0, 0.1748, 0.25], ["Pr", "4c", 0, 0.3937, 0.25], ["Sn", "4c", 0, 0.0439, 0.25], ["Sn", "4c", 0, 0.7499, 0.25]], "relaxed_in": "r²SCAN", "starting_structure": "a calculated one from the Materials Project"}, "values": {"unscreened_plasma_energy_of_free_electrons_eV": 3.29, "least_unscreened_plasma_energy_over_polarisations_eV": 1.9, "polarisation_of_plasmon_and_onset": "along a", "lowest_plasmon_eV": 13.2, "interband_onset_eV": null, "reflectance_percent": {"450 nm": 49, "550 nm": 50, "633 nm": 54, "650 nm": 54}, "permittivity_at_633_nm": {"ε1": 0.87, "ε2": 19}, "dip_in_reflectance": {"wavelength_nm": 460, "reflectance_percent": 48}, "interband_ε2": {"0.5 eV": 52, "0.75 eV": 37, "1 eV": 32, "1.25 eV": 28, "1.5 eV": 24, "2 eV": 19, "3 eV": 17, "5 eV": 8.1}, "colour_CIELAB": {"L*": 77, "a*": 2, "b*": 2, "C*": 3}, "sunlight_absorbed_by_an_opaque_piece_percent": 44, "daylight_through_a_10_nm_film_percent": 26, "width_of_hyperbolic_range_eV": 0.0, "absorption_of_a_small_sphere_in_water_um2_per_um3": {"400 to 700 nm": 14, "700 to 1350 nm": 4.9}, "mean_interband_ε2_from_800_to_2500_nm": 33}, "ground_state": {"method": "r²SCAN", "program": "our DFT code", "energy_above_hull_meV_per_atom": 19, "magnetic_order_without_4f_moments": "none"}, "notes_on_the_results": {"notes": ["The free electrons' plasma energy is 3.29 eV (3.8 along a, 1.9 along b and 3.8 along c). The plasmon is given for light polarised along a, where the crystal conducts best. With the transitions between bands, the lowest plasmon lies at 13.20 eV, where that polarisation's ε₁ rises through zero and ε₂, with the free electrons' part, is 0.22.", "For light polarised along a, the ε₂ of the transitions between bands is already over 1 at 0.3 eV, the lowest energy that is looked at, so no onset is given. A clear window, in which it stays under 1 just above the plasmon, is looked for only where the plasmon lies under 5 eV.", "At 633 nm, by axis, ε is −3.6 + 20i along a, 8.9 + 19i along b and −2.7 + 20i along c. Depending on the polarisation, it reflects 57% along a, 48% along b and 56% along c, a contrast of 10 points by the unrounded values.", "The absorption of a small sphere of it in water has no strong, clear peak between 0.5 and 5 eV, but rises to 64 μm² per μm³ by 5 eV. The sphere's plasmon needs ε₁ near −3.5 and a small ε₂.", "From 0.32 eV to 3.63 eV, ε₁ is negative for one polarisation and positive for another. But to count as hyperbolic it has to be larger in size than ε₂ in both, and no such range is 0.05 eV wide. Within that stretch it comes nearest at 0.55 eV, where ε is −31 + 65i along a, 11 + 23i along b and −30 + 72i along c.", "The remaining notes are on the crystal's structure and ground state.", "Another structure of this formula, one built by analogy with a form of LiPrGe₂, in space group Pnma, lies 8 meV per atom below the crystal."]}, "run_times": {"this_property": ["Our DFT code, r²SCAN single point with independent-particle optics (8 atoms, 320 k-points, 65 empty bands): 18 min on 4 vCPUs (AMD EPYC)."]}}